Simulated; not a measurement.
{"formula": "LaAgAl", "space_group": "Imm2", "property": "relaxed structure and formation energy", "method": {"name": "r²SCAN", "program": "dft", "known_error": "On alloys and other crystals with few anions or none in our tests, it missed measured formation enthalpies by 0.05 eV per atom and volumes by 1.5% on average. Its competing phases and elements may have used one too. Put on one zero, their energies agreed within 0.13 meV per atom in nine of ten, but about one magnetic run in fifty ended in another state."}, "notes": ["A learned potential took the relaxation's first steps, and DFT finished it. No distortion of lower symmetry was looked for, except any that an order of spins or orbitals brings, so the crystal may be unstable against one.", "The hull is built from a list of measured and predicted phases of these elements, in the same method. Most of those were relaxed by a learned potential and then loosely by DFT, which in a few left the potential's cell as it was.", "In our tests the cohesive energies of 22 transition metals missed by 0.4 eV per atom on average, and a compound carries its elements' errors in proportion.", "The states at the Fermi level are averaged over about 0.1 eV.", "A label such as La1 counts that element's sites, in the structure's order.", "The formation energy is relative to double hcp La, fcc Ag and fcc Al."], "caution": "Some of these results are doubtful; see the notes after them.", "values": {"formation_energy_eV_per_atom": -0.439, "energy_above_hull_meV_per_atom": 0, "cohesive_energy_eV_per_atom": 3.9, "band_gap_eV": 0.0, "states_at_fermi_level_per_eV_per_atom": 0.53, "unenhanced_sommerfeld_coefficient_mJ_per_K2_per_mol_of_atoms": 1.25, "density_g_per_cm3": 6.26, "volume_Å3_per_atom": 24.21, "magnetic_order": "none", "dimensions_of_bonding": 3, "is_polar": true, "nearest_neighbours_Å": {"Ag–Al": 2.75, "La–Al": 3.21, "La–Ag": 3.25}, "neighbours": {"La1": "6 Al (4 at 3.21 and 2 at 3.37 Å), 6 Ag (4 at 3.38 and 2 at 3.40 Å) and 2 La at 3.83 Å", "La2": "6 Ag (2 at 3.25 and 4 at 3.30 Å), 6 Al (2 at 3.27 and 4 at 3.53 Å) and 2 La at 3.83 Å", "Ag": "3 Al (2 at 2.75 and 1 at 2.77 Å), 6 La at 3.25 to 3.40 Å and 1 Ag at 3.25 Å", "Al": "3 Ag (2 at 2.75 and 1 at 2.77 Å), 1 Al at 2.83 Å and 6 La at 3.21 to 3.53 Å"}, "lowest_mixture_of_other_formulas": [{"formula": "LaAg2", "space_group": "Imma", "share_of_atoms": 0.5, "formation_energy_eV_per_atom": -0.3, "structure_is_from": "the Materials Project"}, {"formula": "LaAl2", "space_group": "Fd-3m", "share_of_atoms": 0.5, "formation_energy_eV_per_atom": -0.541, "structure_is_from": "the Materials Project"}], "energy_above_that_mixture_meV_per_atom": -18}, "structure": {"cell": {"a": 4.761, "b": 7.585, "c": 8.046}, "sites": [["La", "2a", 0, 0, 0], ["La", "2b", 0, 0.5, 0.0699], ["Ag", "4d", 0, 0.2143, 0.371], ["Al", "4d", 0, 0.3134, 0.7029]], "relaxed_in": "r²SCAN", "before_relaxation": {"source": "a calculated one, made by putting other elements into a structure from the Materials Project or the Crystallography Open Database and relaxing it with the learned potential PET-OMat", "space_group": "Imm2", "cell": {"a": 4.779, "b": 7.551, "c": 8.096}, "sites": [["La", "2a", 0, 0, 0], ["La", "2b", 0, 0.5, 0.062], ["Ag", "4d", 0, 0.2173, 0.3666], ["Al", "4d", 0, 0.31, 0.698]]}}, "notes_on_the_results": {"notes": ["Learned potentials relaxed some other structures of this formula and put them higher, and DFT didn't calculate them, so one may still be lower. The nearest is in space group Pnma, and is estimated to lie about 30 meV per atom higher.", "The relaxed crystal is itself among the listed phases, one built by analogy with a form of LaAuAl.", "No lower state came from starting with parallel or opposed spins."]}, "run_times": {"relaxation_and_ground_state": ["The learned potential PET-MAD, first guess at the structure, which DFT may not use (6 atoms): 10 s on 4 vCPUs (Intel Xeon).", "r²SCAN single point, 9 runs: from 11 s (6 atoms, 256 k-points, light settings) to 43 s (12 atoms, 128 k-points, spin-polarised, light settings) on 4 vCPUs (AMD EPYC), summing to 3.9 min.", "r²SCAN single point, 2 runs (12 atoms, 128 k-points, spin-polarised, light settings): 22 to 25 s each on 16 vCPUs (AMD EPYC).", "r²SCAN relaxation (6 atoms, 288 k-points, 5 steps): 31 s on 4 vCPUs (AMD EPYC).", "r²SCAN single point with band energies (6 atoms, 320 k-points, bands at 231 k-points): 15 s on 16 vCPUs (AMD EPYC).", "Together these used 35 vCPU-minutes."]}}